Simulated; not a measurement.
{"formula": "TaCo3Ga2", "space_group": "P-3m1", "property": "optical response and colour of a metal", "method": {"name": "r²SCAN", "program": "dft", "known_error": "In our tests on 21 metals, its reflectance near 633 nm missed the measured one by 4 percentage points in the median, but by 19 to 28 in copper, TiN and AuAl₂, and in an earlier test by 38 in VN."}, "notes": ["The spectrum is that of independent particles, without local fields or spin–orbit coupling. The free electrons' damping isn't calculated, but taken as 0.1 eV. The transitions between bands are smeared by 0.1 eV, and their lifetimes, which would smooth peaks and dips, are left out.", "A reflectance is a flat surface's at normal incidence, and the colour is that of its mirror reflection in daylight. They and ε are means over polarisations. The film is free-standing and has that mean ε, and the sunlight is AM1.5G. The sphere is far smaller than the wavelength, and a value for a range is a mean over photon energy. The dip is the lowest clear local minimum from 390 to 750 nm, and its place is only rough.", "These are the figures of the magnetic order that is given, and can change much with that order. The plasma energy and colour can be far off if the moments are false.", "The lowest plasmon is taken as the first energy at which ε₁ rises through zero with an ε₂ under 2, or under 5 if that zero is sharp. The strongest peak of energy loss can lie far higher. Over 8 eV ε₁ often grazes zero, so the plasmon can be many eV wide, and another zero could have counted. Its energy hasn't been tested against measurement.", "The remaining notes are on the crystal's structure and ground state.", "r²SCAN puts the magnetic metals Cr, Fe and Co too low in energy beside many of their compounds, so one that has been made can seem unstable, most of all where that element is among its competing phases.", "r²SCAN can give a metal moments that are too large, or that the real one lacks, and can choose the wrong order."], "structure": {"cell": {"a": 4.126, "c": 5.093}, "sites": [["Ta", "1a", 0, 0, 0], ["Co", "1b", 0, 0, 0.5], ["Co", "2d", "1/3", "2/3", 0.1654], ["Ga", "2d", "1/3", "2/3", 0.6655]], "relaxed_in": "r²SCAN", "starting_structure": "a calculated one from the Alexandria database"}, "values": {"unscreened_plasma_energy_of_free_electrons_eV": 2.18, "least_unscreened_plasma_energy_over_polarisations_eV": 2.06, "polarisation_of_plasmon_and_onset": "along c", "lowest_plasmon_eV": 16.83, "interband_onset_eV": null, "reflectance_percent": {"450 nm": 48, "550 nm": 48, "633 nm": 50, "650 nm": 50}, "permittivity_at_633_nm": {"ε1": 13, "ε2": 21}, "dip_in_reflectance": {"wavelength_nm": 460, "reflectance_percent": 48}, "interband_ε2": {"0.5 eV": 20, "0.75 eV": 19, "1 eV": 22, "1.25 eV": 23, "1.5 eV": 25, "2 eV": 21, "3 eV": 26, "5 eV": 12}, "colour_CIELAB": {"L*": 75, "a*": 1, "b*": -1, "C*": 1}, "sunlight_absorbed_by_an_opaque_piece_percent": 49, "daylight_through_a_10_nm_film_percent": 21, "width_of_hyperbolic_range_eV": 0.0, "absorption_of_a_small_sphere_in_water_um2_per_um3": {"400 to 700 nm": 8.2, "700 to 1350 nm": 3.2}, "mean_interband_ε2_from_800_to_2500_nm": 22}, "ground_state": {"method": "r²SCAN", "program": "dft", "energy_above_hull_meV_per_atom": 34, "magnetic_order": "ferromagnetic"}, "notes_on_the_results": {"notes": ["The free electrons' plasma energy is 2.18 eV (2.1 across c and 2.4 along c). The plasmon is given for light polarised along c, where the crystal conducts best. That polarisation's ε₁ first rises through zero at 0.38 eV, but with an ε₂ of 23 that is too damped to count as a plasmon. The lowest zero that is sharp, or has little loss, is the plasmon at 16.83 eV.", "Up to 8 eV, the mean ε₂ of the transitions between bands has local peaks of 27 at 1.6 eV and 26 at 3.0 eV. For light polarised along c, the ε₂ of the transitions between bands is already over 1 at 0.3 eV, the lowest energy that is looked at, so no onset is given. A clear window, in which it stays under 1 just above the plasmon, is looked for only where the plasmon lies under 5 eV.", "The absorption of a small sphere of it in water has no strong, clear peak between 0.5 and 5 eV, but rises to 44 μm² per μm³ by 5 eV. The sphere's plasmon needs ε₁ near −3.5 and a small ε₂.", "From 3.80 eV to 4.35 eV, ε₁ is negative for one polarisation and positive for another, and that is the widest of several such stretches. But to count as hyperbolic it has to be larger in size than ε₂ in both, and no such range is 0.05 eV wide. Within that stretch it comes nearest at 4.00 eV, where ε is −2.5 + 17i across c and 2.3 + 16i along c."]}, "run_times": {"this_property": ["r²SCAN single point with independent-particle optics (6 atoms, 1,152 k-points, 45 empty bands, k·p interpolation between the k-points, spin-polarised): 33 min on 4 vCPUs (AMD EPYC)."]}}